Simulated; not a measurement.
{"formula": "Hf(CN2)2", "space_group": "Pbcn", "property": "spin–orbit splittings at the band edges", "method": {"name": "r²SCAN with spin–orbit coupling", "program": "dft", "known_error": "In our tests on 11 semiconductors with no atom heavier than tellurium, r²SCAN's split-off energies were typically 5% under the measured ones (in Carrier and Wei, arXiv:cond-mat/0403409), while its gaps are usually too narrow, and its spin splittings have had only one test against measurement (Sakano et al., arXiv:1205.3005)."}, "notes": ["The bands, and so the gap, were made self-consistent with spin–orbit coupling, with no atom moved.", "The crystal has an inversion, which with time reversal keeps every level twofold, so no band's spins are split.", "The remaining notes are on the crystal's structure and ground state.", "The gap in r²SCAN is typically 20 to 30% too narrow, by our tests."], "values": {"r²SCAN_gap_without_the_coupling_eV": 3.11, "r²SCAN_gap_with_the_coupling_eV": 3.11, "valence_top_at": "Γ", "conduction_bottom_at": "Γ", "valence_spin_splitting_meV": 0, "valence_spin_splitting_coefficient_α_eV_Å": 0, "conduction_spin_splitting_meV": 0, "conduction_spin_splitting_coefficient_α_eV_Å": 0}, "structure": {"cell": {"a": 9.234, "b": 8.236, "c": 5.945}, "sites": [["Hf", "4c", 0, 0.1135, 0.25], ["C", "8d", 0.2353, 0.1449, 0.6118], ["N", "8d", 0.1208, 0.0744, 0.5607], ["N", "8d", 0.1546, 0.2872, 0.1579]], "relaxed_in": "r²SCAN", "starting_structure": "a calculated one from the Open Quantum Materials Database"}, "ground_state": {"method": "r²SCAN", "program": "dft", "energy_above_hull_meV_per_atom": 25, "magnetic_order": "none"}, "notes_on_the_results": {"notes": ["Without the coupling, neither edge is a threefold level that lies clear of the other bands, so no split-off energy is given."]}, "run_times": {"this_property": ["r²SCAN+SOC single point with band energies (28 atoms, 24 k-points, with a search for the band edges over many further k-points): 20 s on 16 vCPUs (AMD EPYC)."]}}